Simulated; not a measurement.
{"material": "Pmmn Cu₃Sn(100) on Fm-3m ScB₁₂(111)", "family": "joints between two conductors", "design": {"substrate": "ScB12", "film": "Cu3Sn", "fit": 1}, "method": "One abrupt interface between two stoichiometric slabs in vacuum, at 0 K, with the film strained to the substrate. Indices are on the axes of each space group's standard setting. Each crystal was relaxed beforehand in r²SCAN+rVV10 in VASP. The learned potential PET-MAD ranked its faces and endings, and with D3 chose the arrangement, and but for magnetic metals and some other magnets set the film's thinning and inner displacements and each slab's far face, which DFT holds as they are. r²SCAN+rVV10 in our DFT code (PAW, 480 eV, dipole correction) relaxed up to 6 Å on each side of the interface, and the same atoms of each slab alone, for up to three pairs of endings. The values are those of the pair with the highest work of separation less the cost of its two cuts, which is the potential's less what the bare slabs gain in DFT. That pair's bare substrate is then looked up in a table, made once beforehand, of the slabs that this library's calculations relaxed for the same cut of that face. The lowest in the same cell and on the same k-mesh is taken, unless one on another mesh, or in a smaller cell that tiles this one, is clearly lower. Any with more paired anions is passed over. The table's slab is run as it stands, in this cell and on this k-mesh, and here it's 0.39 J/m² lower than the search's own. So the work of separation, the substrate's bare levels and the contact potential are that slab's. The bare film is the search's own, and may not be its lowest.", "check_against_measurements": {"summary": "The works were compared with published values for 30 pairs. The 6 pairs of solid elements, whose values rest on estimated surface energies, were 0.27 J/m² off (root mean square), but the 24 of a metal on a carbide, nitride or boride, mostly measured as liquid drops and then raised by 28% (the median by which the solid metals' calculated surface energies exceed their liquids' measured surface tensions), were 1.3 J/m² too high on average, and their differences hardly beat predicting none (1.15 against 1.26 J/m²). The work functions of 41 faces, nearly all of elements, were 0.31 eV off, and 0.11 eV too low on average. Works between other compounds, and the distance, are unchecked. About a fifth of the library was added after this comparison: most of its magnets, ordered alloys and semimetals, every crystal of over 24 atoms, and those with Pr, Nd or a noble gas.", "properties": {"work of separation": {"bar": "missed, with an error in a change of 1.18 J/m², against a bar of 0.45 and 1.44 for predicting no change", "least_change_taken_as_resolved": "1.45 J/m²"}, "contact potential": {"bar": "missed, with an error in a change of 0.41 eV, against a bar of 0.30 and 0.82 for predicting no change", "least_change_taken_as_resolved": "0.45 eV"}}}, "warnings": ["Nothing tests how far the two crystals would react in time, or whether this interface could be grown. Other faces, endings or oxygen contents can give very different values."], "caution": "Some of these results are doubtful; see the notes after them.", "substrate": {"formula": "ScB12", "space_group": "Fm-3m", "lattice_lengths_A": [7.398, 7.398, 7.398], "face": "(111)", "cells_in_the_ending": 1, "outer_planes_before_relaxing": "B₆, B₃ at 1.4 Å, Sc at 2.1 Å, B₃ at 2.8 Å", "on_the_relaxed_bare_face": "each element's outermost atom lies at a depth of 0.0 Å for B and 2.4 Å for Sc", "bare_work_function_eV": 5.62}, "film": {"formula": "Cu3Sn", "space_group": "Pmmn", "lattice_lengths_A": [4.282, 5.459, 4.757], "face": "(100)", "cells_in_the_ending": 1, "outer_planes_before_relaxing": "Cu₃Sn, Cu₃Sn at 2.1 Å", "on_the_relaxed_bare_face": "each element's outermost atom lies at a depth of 0.0 Å for Sn and 0.3 Å for Cu", "note": "The lattice lengths are the unstrained crystal's, and the bare levels the strained film's.", "bare_work_function_eV": 4.66}, "fit": "2 cells of Cu₃Sn(100) on 2 of ScB₁₂(111), with [010] along [10-1], in 47.4 Å² and 126 atoms; the film is strained by −4.2% and −4.8% in the plane and +5.4% along its normal", "values": {"work_of_separation_J_per_m2": 2.59, "shortest_distance_across_A": 2.14, "contact_potential_eV": -0.96}, "standard_errors": {"work_of_separation_J_per_m2": 0.17, "shortest_distance_across_A": 0.01, "contact_potential_eV": 0.18}, "definitions": {"work_of_separation_J_per_m2": "The energy to part the interface into two relaxed slabs, with the film still strained.", "shortest_distance_across_A": "The shortest distance between an atom of the substrate and one of the film.", "contact_potential_eV": "The film's work function less the substrate's, on the bare faces that join.", "standard_errors": "Rough allowances for tied endings or joined cells, a field in a slab, charge in r²SCAN's bands or a semimetal's gap on the k-mesh. They aren't statistical, and leave out the method's own error."}, "search": ["the learned potential PET-MAD, with D3's dispersion, relaxed 32 placings of 2 pairs of endings, and has a work of separation of 3.18 J/m² for this one, against its own bare slabs", "ScB₁₂ ends, before relaxing and in one cell of its face, in B₆, B₃ at 1.4 Å, Sc at 2.1 Å, B₃ at 2.8 Å", "Cu₃Sn ends, before relaxing and in one cell of its face, in Cu₃Sn, Cu₃Sn at 2.1 Å"], "other_endings": ["with ScB₁₂ ending in B₃, Sc at 0.7 Å, B₃ at 1.4 Å, B₆ at 2.8 Å, the search's own cells rank 0.04 J/m² behind in the same DFT, and that pair was taken no further", "another pair of endings ties with the first, in this ranking or in the potential's alone, so its values could have come first"], "bonding": "shortest distance across 2.14 Å (Cu–B, the film's atom first); contacts within 1.17 times their covalent radii and 0.7 Å of both atoms' shortest: Cu–B 42.2 per nm² at 2.14–2.30 Å, Sn–B 8.4 per nm² at 2.37–2.38 Å", "structure": {"cell_A": [[5.231, 0.0, 0.0], [0.0, 9.061, 0.0], [0.0, 0.0, 38.4]], "symbols": "B B B Sc B B B B B B B B B B B B Sc B B B B B B B B B B B B Sc B B B B B B B B B B B B Sc B B B B B B B B B B B B Sc B B B B B B B B B B B B Sc B B B B B B B B B Cu Cu Cu Sn Cu Cu Cu Sn Cu Cu Cu Sn Cu Cu Cu Sn Cu Cu Cu Sn Cu Cu Cu Sn Cu Cu Cu Sn Cu Cu Cu Sn Cu Cu Cu Sn Cu Cu Cu Sn Cu Cu Cu Sn Cu Cu Cu Sn", "substrate_atoms": 78, "positions_from_the_learned_potential_A": [[1.82, 1.98, 6.88], [2.63, 0.6, 6.87], [3.42, 1.98, 6.87], [5.23, 9.06, 7.6], [0.86, 2.53, 8.1], [0.0, 4.02, 8.1], [4.37, 2.53, 8.1], [3.46, 3.02, 9.56], [1.77, 3.01, 9.56], [4.35, 1.48, 9.55], [3.5, 0.02, 9.55], [0.88, 1.48, 9.55], [1.73, 0.02, 9.55], [4.35, 3.53, 11.0], [0.0, 2.0, 10.99], [0.88, 3.53, 11.0], [2.62, 1.51, 11.67], [3.5, 4.02, 12.36], [0.0, 1.02, 12.36], [1.73, 4.02, 12.36], [3.46, -0.0, 13.81], [1.77, -0.0, 13.81], [1.73, 3.0, 13.81], [0.89, 1.53, 13.81], [3.5, 3.0, 13.81], [4.35, 1.53, 13.81], [4.29, 0.47, 15.26], [2.64, 3.51, 15.25], [0.82, 0.55, 15.25], [5.22, 3.01, 15.91], [3.39, 0.88, 16.64], [2.76, 2.51, 16.62], [1.66, 1.13, 16.6], [0.75, 1.5, 18.01], [4.29, 1.57, 18.0], [4.32, 4.52, 18.14], [3.44, 3.09, 18.14], [0.83, 4.51, 17.94], [1.66, 3.01, 17.86], [4.44, 6.51, 6.88], [0.01, 5.13, 6.87], [0.8, 6.51, 6.87], [2.61, 4.53, 7.6], [3.48, 7.06, 8.1], [2.62, 8.55, 8.1], [1.75, 7.06, 8.1], [0.84, 7.55, 9.56], [4.39, 7.54, 9.56], [1.73, 6.02, 9.55], [0.89, 4.55, 9.55], [3.5, 6.01, 9.55], [4.34, 4.55, 9.55], [1.73, 8.06, 11.0], [2.62, 6.53, 10.99], [3.5, 8.06, 11.0], [0.0, 6.04, 11.67], [0.89, 8.55, 12.36], [2.62, 5.55, 12.36], [4.35, 8.55, 12.36], [0.84, 4.53, 13.81], [4.39, 4.53, 13.81], [4.35, 7.53, 13.81], [3.5, 6.07, 13.81], [0.89, 7.53, 13.81], [1.73, 6.07, 13.81], [1.8, 5.09, 15.25], [5.21, 8.04, 15.25], [3.56, 5.0, 15.26], [2.62, 7.55, 15.91], [0.95, 5.67, 16.6], [5.07, 7.04, 16.62], [4.46, 5.41, 16.64], [3.56, 6.11, 17.99], [1.86, 6.04, 18.01], [1.78, 9.04, 17.94], [0.95, 7.54, 17.86], [3.52, 9.05, 18.14], [4.4, 7.62, 18.14], [1.31, 8.5, 31.16], [2.61, 1.64, 31.16], [0.01, 1.64, 31.16], [3.92, 8.44, 31.53], [3.92, 2.38, 29.0], [2.67, 0.14, 29.01], [5.18, 0.14, 29.01], [1.31, 2.4, 28.98], [1.31, 8.52, 26.77], [2.6, 1.63, 26.76], [0.01, 1.63, 26.76], [3.92, 8.44, 26.75], [3.93, 2.34, 24.54], [2.65, 0.15, 24.51], [5.22, 0.15, 24.52], [1.32, 2.41, 24.54], [1.35, 8.54, 22.31], [2.64, 1.61, 22.31], [0.0, 1.64, 22.37], [3.98, 8.44, 22.22], [3.93, 2.19, 20.06], [2.61, 0.05, 20.04], [5.22, 0.05, 19.46], [1.34, 2.32, 20.16], [1.31, 3.97, 31.16], [2.61, 6.17, 31.16], [0.01, 6.17, 31.16], [3.92, 3.91, 31.53], [3.92, 6.91, 29.0], [2.67, 4.67, 29.01], [5.18, 4.67, 29.01], [1.31, 6.93, 28.98], [1.31, 3.99, 26.77], [2.6, 6.16, 26.76], [0.01, 6.16, 26.76], [3.92, 3.91, 26.75], [3.92, 6.87, 24.53], [2.63, 4.68, 24.52], [5.2, 4.68, 24.51], [1.3, 6.94, 24.54], [1.27, 4.01, 22.3], [2.61, 6.17, 22.37], [5.21, 6.14, 22.32], [3.87, 3.91, 22.23], [3.92, 6.72, 20.06], [2.63, 4.58, 19.46], [0.01, 4.58, 20.04], [1.28, 6.85, 20.17]], "relaxed_positions_A": [[1.82, 1.98, 6.88], [2.63, 0.6, 6.87], [3.42, 1.98, 6.87], [5.23, 9.06, 7.6], [0.86, 2.53, 8.1], [0.0, 4.02, 8.1], [4.37, 2.53, 8.1], [3.46, 3.02, 9.56], [1.77, 3.01, 9.56], [4.35, 1.48, 9.55], [3.5, 0.02, 9.55], [0.88, 1.48, 9.55], [1.73, 0.02, 9.55], [4.35, 3.53, 11.0], [0.0, 2.0, 10.99], [0.88, 3.53, 11.0], [2.62, 1.51, 11.67], [3.5, 4.02, 12.36], [0.0, 1.02, 12.36], [1.73, 4.02, 12.36], [3.46, 0.0, 13.81], [1.77, 0.0, 13.81], [1.73, 3.0, 13.81], [0.89, 1.53, 13.81], [3.5, 3.0, 13.81], [4.35, 1.53, 13.81], [4.34, 0.51, 15.25], [2.62, 3.51, 15.25], [0.88, 0.51, 15.25], [5.22, 3.06, 16.06], [3.48, 0.99, 16.62], [2.66, 2.53, 16.62], [1.75, 1.01, 16.6], [0.82, 1.57, 17.96], [4.36, 1.57, 18.04], [4.37, 4.54, 18.09], [3.52, 3.07, 18.09], [0.87, 4.54, 18.07], [1.72, 3.09, 18.0], [4.44, 6.51, 6.88], [0.01, 5.13, 6.87], [0.8, 6.51, 6.87], [2.61, 4.53, 7.6], [3.48, 7.06, 8.1], [2.62, 8.55, 8.1], [1.75, 7.06, 8.1], [0.84, 7.55, 9.56], [4.39, 7.54, 9.56], [1.73, 6.02, 9.55], [0.89, 4.55, 9.55], [3.5, 6.01, 9.55], [4.34, 4.55, 9.55], [1.73, 8.06, 11.0], [2.62, 6.53, 10.99], [3.5, 8.06, 11.0], [0.0, 6.04, 11.67], [0.89, 8.55, 12.36], [2.62, 5.55, 12.36], [4.35, 8.55, 12.36], [0.84, 4.53, 13.81], [4.39, 4.53, 13.81], [4.35, 7.53, 13.81], [3.5, 6.07, 13.81], [0.89, 7.53, 13.81], [1.73, 6.07, 13.81], [1.73, 5.04, 15.25], [5.22, 8.04, 15.25], [3.5, 5.04, 15.25], [2.63, 7.59, 16.06], [0.87, 5.54, 16.6], [5.19, 7.06, 16.62], [4.36, 5.52, 16.62], [3.49, 6.1, 18.04], [1.79, 6.1, 17.96], [1.75, 9.07, 18.07], [0.89, 7.62, 18.0], [3.48, 9.07, 18.09], [4.33, 7.6, 18.09], [1.31, 8.47, 31.2], [2.61, 1.61, 31.2], [0.01, 1.61, 31.2], [3.92, 8.42, 31.57], [3.92, 2.35, 29.04], [2.67, 0.12, 29.05], [5.18, 0.12, 29.05], [1.31, 2.37, 29.01], [1.31, 8.5, 26.81], [2.6, 1.6, 26.8], [0.01, 1.6, 26.8], [3.92, 8.41, 26.78], [3.93, 2.33, 24.54], [2.66, 0.13, 24.51], [5.22, 0.14, 24.54], [1.32, 2.4, 24.56], [1.35, 8.52, 22.32], [2.63, 1.59, 22.32], [0.0, 1.63, 22.38], [4.0, 8.43, 22.21], [3.93, 2.22, 20.08], [2.66, 0.03, 20.07], [5.21, 0.02, 19.44], [1.32, 2.28, 20.18], [1.31, 3.94, 31.2], [2.61, 6.14, 31.2], [0.01, 6.14, 31.2], [3.92, 3.89, 31.57], [3.92, 6.88, 29.04], [2.67, 4.65, 29.05], [5.18, 4.65, 29.05], [1.31, 6.9, 29.01], [1.31, 3.97, 26.81], [2.6, 6.13, 26.8], [0.01, 6.13, 26.8], [3.92, 3.88, 26.78], [3.92, 6.86, 24.54], [2.63, 4.67, 24.54], [5.19, 4.66, 24.51], [1.3, 6.93, 24.56], [1.26, 3.99, 22.32], [2.61, 6.16, 22.37], [5.21, 6.12, 22.32], [3.85, 3.9, 22.21], [3.91, 6.75, 20.08], [2.64, 4.55, 19.44], [-0.04, 4.56, 20.07], [1.3, 6.81, 20.18]], "largest_force_eV_per_A": 0.063}, "notes_on_the_results": {"warnings": ["ScB₁₂ has few states at its Fermi level, which its faces, strain or doping can therefore move, and it's calculated without spin–orbit coupling.", "The method joins the film to the table's slab again only where under 0.5 J/m² of work is left, so this joined cell is the search's own, and may not be the lowest. A lower one would have a higher work, and could have another line-up and dipole.", "The comparison with measurements had each search's own bare slabs and joined cell, so it doesn't test a work that is found this way."]}, "run_times": ["structure search with the learned potential PET-MAD and D3 (126 atoms): 313 s on 16 vCPUs (AMD EPYC).", "r²SCAN+rVV10 relaxation of a slab in our DFT code, 5 runs (48 to 126 atoms): 79 to 389 s each on 16 vCPUs (AMD EPYC).", "r²SCAN+rVV10 single point of a slab in our DFT code, 2 runs (126 atoms): 389 to 652 s each on 60 vCPUs (AMD EPYC, Intel Xeon).", "r²SCAN+rVV10 single point of a slab in our DFT code, 3 runs (48 to 78 atoms): 100 to 345 s each on 16 vCPUs (AMD EPYC, Intel Xeon).", "r²SCAN+rVV10 single point of the table's slab in our DFT code (78 atoms): 127 s on 16 vCPUs (AMD EPYC)."]}